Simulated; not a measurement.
{"formula": "TiMo2AlC2", "space_group": "P6_3/mmc", "property": "surface energy and work function", "of": {"face": "(1 0 -1 1)", "terminations": ["Al (out of AlC), with Mo at 0.56 Å, Mo at 1.15 Å, C (out of AlC) at 1.24 Å, Ti at 1.92 Å, C at 2.17 Å, AlC at 2.58 Å and Mo at 3.12 Å beneath it as cut", "Mo, with C at 1.02 Å, Al (out of AlC) at 1.41 Å, Mo at 1.97 Å, Ti at 2.05 Å, Mo at 2.56 Å, C (out of AlC) at 2.65 Å and C at 3.08 Å beneath it as cut"]}, "method": {"name": "r²SCAN on a slab", "program": "dft", "known_error": "In our r²SCAN tests, work functions were 0.2 eV too low on average and up to 0.7 (37 faces of 16 crystals), and five elements' mean surface energies within 21% of measurement; compounds' are untested."}, "notes": ["The surface stress is rough: in our test on one face of a metal, it went from 0.8 to 1.9 N/m with the mesh and the thickness.", "The cut isn't flat, but goes round some atoms.", "The cut breaks 14.2 Mo–Mo (2.99 Å), 14.2 Ti–Mo (3.04 Å), 8.8 Mo–Al (2.78 Å), 7.1 Al–Al (2.99 Å), 7.1 Mo–C (2.11 Å), 7.1 Ti–C (2.15 Å) and 7.1 Ti–Ti (2.99 Å) bonds per nm², for the two new faces together.", "The slab's two sides differ, so its energy and stress are their means, and any pair of numbers is in the order of the terminations.", "The slab is bare and stoichiometric. A learned potential (PET-OMat) chose its cut and starting positions, from which r²SCAN relaxed it, with its middle held. A reconstruction may have been missed, and no other thickness was tried."], "values": {"mean_surface_energy_J_per_m2": 2.26, "work_function_eV": [4.15, 3.79], "mean_tensile_surface_stress_averaged_over_directions_N_per_m": 2.5, "outer_atoms_move_out_from_slab_middle_A": [{"Al": -0.15}, {"Mo": -0.32}]}, "structure": {"cell": {"a": 2.988, "c": 18.74}, "sites": [["Ti", "2a", 0, 0, 0], ["Mo", "4f", "1/3", "2/3", 0.1336], ["Al", "2b", 0, 0, 0.25], ["C", "4f", "1/3", "2/3", 0.5684]], "relaxed_in": "r²SCAN", "starting_structure": "a calculated one from the Open Quantum Materials Database", "slab": {"atoms": 48, "thickness_A": 10.3, "surface_cell": {"a": 2.99, "b": 18.98, "gamma": 85.5}}}, "ground_state": {"method": "r²SCAN", "program": "dft", "energy_above_hull_meV_per_atom": 5, "magnetic_order": "none"}, "run_times": {"this_property": ["The learned potential PET-OMat, first guess at the structure, which DFT may not use (12 atoms): 9 s on 4 vCPUs (Intel Xeon).", "The learned potential PET-OMat, screening and relaxations of candidate slabs, 4 runs: from 30 s (at most 112 atoms, 1 face) to 3.1 min (at most 112 atoms, 13 faces) on 16 vCPUs, summing to 6.0 min.", "r²SCAN relaxation in a fixed cell, 3 runs (cell with vacuum, 5 steps): from 9 s (12 atoms, 169 k-points) to 76 s (48 atoms, 26 k-points) on 16 vCPUs (AMD EPYC), summing to 2.3 min.", "r²SCAN single point, 2 runs (48 atoms, 57 k-points, cell with vacuum): 49 to 82 s each on 16 vCPUs (AMD EPYC).", "r²SCAN single point (12 atoms, 361 k-points, cell with vacuum): 23 s on 4 vCPUs (AMD EPYC).", "r²SCAN single point, 3 runs (12 atoms): from 21 s (1,444 k-points) to 3.2 min (1,482 k-points) on 4 vCPUs (Intel Xeon), summing to 5.8 min.", "Together these used 3.2 vCPU-hours.", "These runs were for 3 cuts of its faces together."]}}